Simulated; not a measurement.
{"formula": "RbFe2Se3", "space_group": "Cmcm", "property": "electronic permittivity and Born charges", "method": {"name": "HSE06 perturbation theory, with the ions held, on the structure from r²SCAN+rVV10, in its magnetic order and averaged over that order's domains", "program": "dft", "known_error": "In our tests of HSE06 on 15 magnetic insulators, beside four in which it gave no value or didn't finish, the electronic permittivity was typically 6% from the measured one, and no crystal's mean error was much over 10%, except in two compounds of Eu, whose values were 20 and 51% too high."}, "notes": ["The indices and the reflectance, at normal incidence, hold well below the gap and above the vibrations, and the polarisability is by Clausius and Mossotti's relation. A single permittivity is a mean over directions, and the single index and the reflectance follow from the mean electronic permittivity. The principal indices are listed lowest first, and the birefringence is their spread.", "Tensors have x along a and y in the plane of a and b, and a Born tensor is that of the atom at its site's listed position, with a row for each direction of the field. An element's sites are numbered in the structure's order.", "The structure's stability wasn't tested in HSE06.", "The remaining notes are on the crystal's structure and ground state.", "Without a U, the gap in r²SCAN+rVV10 of a compound with moments on an open d shell can be several times too narrow.", "r²SCAN+rVV10 can choose the wrong magnetic order, or give one to a crystal that really has none."], "caution": "Some of these results are doubtful; see the notes after them.", "structure": {"cell": {"a": 9.405, "b": 11.617, "c": 5.692}, "sites": [["Rb", "4c", 0, 0.1645, 0.25], ["Fe", "8e", 0.357, 0, 0], ["Se", "4c", 0, 0.6246, 0.25], ["Se", "8g", 0.2207, 0.8846, 0.25]], "relaxed_in": "r²SCAN+rVV10", "starting_structure": "a calculated one from the Materials Project"}, "values": {"electronic_permittivity": 6.24, "refractive_index": 2.5, "principal_refractive_indices": [2.159, 2.557, 2.741], "birefringence": 0.582, "reflectance_below_the_gap": 0.183, "electronic_polarisability_Å3_per_formula_unit": 23.6, "electronic_permittivity_tensor": [[6.54, 0, 0], [0, 4.66, 0], [0, 0, 7.51]], "born_charges_e": [{"site": "Rb", "mean": 1.47, "tensor": [[1.66, 0, 0], [0, 1.41, 0], [0, 0, 1.33]]}, {"site": "Fe", "mean": 1.23, "tensor": [[0.41, 0, 0], [0, 0.73, -0.45], [0, -0.46, 2.55]]}, {"site": "Se1", "mean": -0.59, "tensor": [[0.95, 0, 0], [0, -0.54, 0], [0, 0, -2.17]]}, {"site": "Se2", "mean": -1.67, "tensor": [[-1.71, -1.35, 0], [-0.67, -1.17, 0], [0, 0, -2.13]]}]}, "ground_state": {"method": "r²SCAN+rVV10", "program": "dft", "energy_above_hull_meV_per_atom": 0, "magnetic_order": "antiferromagnetic"}, "notes_on_the_results": {"notes": ["Where the gap without exact exchange is narrow or closed, as it is here, HSE06's electronic permittivity can be far off."]}, "run_times": {"this_property": ["HSE06 single point (24 atoms, 12 k-points, spin-polarised): 73 s on 16 vCPUs (AMD EPYC).", "HSE06 DFPT permittivity and Born charges with their ground state (24 atoms, 12 k-points, further k-points of its own for the field's response, spin-polarised): 18 min on 32 vCPUs (AMD EPYC).", "Together these used 10 vCPU-hours."]}}